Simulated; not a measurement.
{"formula": "Y2ZnAl2", "space_group": "Immm", "property": "Bader charges", "method": {"name": "r²SCAN, with Bader's analysis of the density", "program": "our DFT code", "known_error": "In our tests on over 100 crystals, our DFT code's and VASP's mean charges of an element differed by 0.01 e in the median, and by about 0.3 e at most, in perchlorates, where our DFT code's match a calculation with all the electrons."}, "notes": ["A Bader charge is not an oxidation state: in a salt it's usually smaller, and in an alloy it also counts how the atoms share the space.", "Our own script averages the atoms' charges, and gives any maximum of the density on a bond between two like atoms of a non-metal or metalloid to those atoms.", "Electrons between the atoms, as in an electride, count as an atom's unless the density has a maximum there."], "caution": "The crystal's structure or ground state is in some doubt; see the notes after the results.", "values": {"mean_charges_e": {"Y": 1.44, "Zn": -1.57, "Al": -0.65}, "mean_basin_volumes_Å3": {"Y": 18.6, "Zn": 26.6, "Al": 23.7}}, "structure": {"cell": {"a": 4.158, "b": 5.699, "c": 9.388}, "sites": [["Y", "4i", 0, 0, 0.295], ["Zn", "2b", 0, 0.5, 0.5], ["Al", "4g", 0, 0.2603, 0]], "relaxed_in": "r²SCAN", "starting_structure": "a calculated one from the Alexandria database"}, "ground_state": {"method": "r²SCAN", "program": "our DFT code", "energy_above_hull_meV_per_atom": 81, "magnetic_order": "ferromagnetic"}, "notes_on_the_results": {"notes": ["The remaining notes are on the crystal's structure and ground state.", "The crystal lies 81 meV per atom above another structure of this formula, one from Alexandria in space group C2/m.", "DFT often gives a metal weak moments that the real one lacks, so this one's may not be real."]}, "run_times": {"this_property": ["Our DFT code, r²SCAN single point with Bader charges (5 atoms, 864 k-points, spin-polarised): 77 s on 4 vCPUs (Intel Xeon)."]}}